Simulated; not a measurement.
{"formula": "V3GeC", "space_group": "Cmcm", "property": "dilute substitutional solute", "of": {"solute": "Y"}, "method": {"name": "r²SCAN supercell, relaxed in a fixed cell and corrected for its strain", "program": "dft", "known_error": "In pure non-magnetic metals, plain r²SCAN missed 22 measured heats of solution by 0.13 eV on average and up to 0.5, 32 changes of volume by 0.6 Å³ and up to 3.8, with transition metals' the worst, and 18 bindings with a vacancy by 0.07 eV and up to 0.2, and all three heats at saturation were 0.3 to 0.7 eV too high; no compound was checked."}, "notes": ["One atom of Y took the place of one of V or Ge or C in a supercell of 80 atoms that repeats every 9.9 Å, and the atoms were relaxed in the fixed cell. Each of four unlike sites was calculated.", "An element's sites are numbered in the order in which the structure lists them."], "values": {"replaces": "V", "site": ["V", "8f", 0, 0.3702, 0.0484], "heat_of_solution_from_its_element_eV": 1.55, "chemical_potential_of_the_replaced_atom_for_that_heat_from_its_element_eV": -0.37, "heat_of_solution_at_saturation_eV": 2.89, "change_of_volume_Å3_per_solute_atom": 13.9}, "structure": {"cell": {"a": 3.058, "b": 9.949, "c": 7.819}, "sites": [["V", "4c", 0, 0.0413, 0.25], ["V", "8f", 0, 0.3702, 0.0484], ["Ge", "4c", 0, 0.7438, 0.25], ["C", "4a", 0, 0, 0]], "relaxed_in": "r²SCAN", "starting_structure": "a calculated one from the Materials Project"}, "ground_state": {"method": "r²SCAN", "program": "dft", "energy_above_hull_meV_per_atom": 0, "magnetic_order": "none"}, "notes_on_the_results": {"notes": ["Its heat of solution on V2 is 1.55 eV, counted from hcp Y (space group P6_3/mmc, ferromagnetic in r²SCAN, unlike the real metal; the moments lower that metal by about 40 meV per Y atom). That is for the growth of the host that favours the solute most, with a chemical potential, counted from the element at 0 K, of −0.37 eV for V, in equilibrium with solid V₆C₅ from the Materials Project and solid V₁₀Ge₆C (structure by analogy). The heat would be 1.77 eV on V1, 3.51 eV on Ge and 7.65 eV on C, in the growth that favours each. So those differences needn't be site preferences. The Y prefers the site of V2 to that of Ge by 2.09 eV where the host is grown poorest in V, and the site of V2 to that of Ge by 1.87 eV where it is poorest in Ge or C. At saturation the heat on V2 is 2.89 eV, with chemical potentials, counted from the elements at 0 K, of −1.25 eV for Y and −0.28 eV for V, in equilibrium with solid V₂C (structure by analogy) and solid YGe from the Materials Project. That heat depends on how stable solid V₂C really is, for which only a predicted structure was used. The higher the heat at saturation, the less dissolves.", "With the Y on V2, relaxing moves the nearest atoms: 2 C by 0.16 Å outwards. The Y ends 0.13 Å off the site, and as nearest neighbours has 2 C at 2.28 Å and 3 Ge at 2.65 to 2.73 Å. By the cell's stress and the host's bulk modulus, each atom of Y would swell the crystal by 13.9 Å³, or 117% of a mean atom's volume. For the fixed cell's strain, 0.09 eV has been taken off its energy there. For a large misfit, larger cells changed the heats by up to 0.2 eV in our three tests, and may change them by more. This state has no moments, and no run started with one on the solute.", "On V1 the Y would change the volume by +13.1 Å³, and has 2 C at 2.23 Å and 2 Ge at 2.64 Å. On Ge it would change the volume by +12.3 Å³, ends 0.66 Å off the site, and has 8 V at 2.57 to 3.08 Å, 2 C at 2.80 Å and 2 Ge at 2.97 Å. On C it would change the volume by +23.0 Å³, ends 0.82 Å off the site, and has 5 V at 2.18 to 2.60 Å and 1 C at 2.50 Å.", "No site between the atoms was calculated. Each cell was relaxed again after the Y had been pushed 0.3 Å off its place, so that no symmetry could hold it. That lowered the cell's energy by 0.03 eV for the lone Y on Ge and 0.60 eV for the lone Y on C, and the results above are for those forms. A lower form may still have been missed. Zero-point motion and the entropy of vibrations are left out."]}, "run_times": {"this_property": ["Choice of a supercell: 3 s on 16 vCPUs (AMD EPYC).", "r²SCAN single point (10 atoms, 1,200 k-points): 4 s on one H100 GPU.", "r²SCAN single point, 13 runs: from 37 s (10 atoms, 1,200 k-points) to 7.2 min (80 atoms, 3×3×3 k-mesh, spin-polarised) on 16 vCPUs (AMD EPYC), summing to 49 min.", "r²SCAN single point (80 atoms, 150 k-points, spin-polarised): 16 min on 32 vCPUs (AMD EPYC).", "r²SCAN relaxation in a fixed cell, 16 runs (80 atoms, 3×3×3 k-mesh): from 55 s (5 steps) to 32 min (spin-polarised, 19 steps) on 16 vCPUs (AMD EPYC), summing to 82 min.", "Together these used 44 vCPU-hours and 4 s of an H100.", "Its runs, timed or not, include those on the perfect crystal, but not any shared ones behind its elements' energies and its competing phases."]}}